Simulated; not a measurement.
{"formula": "CdZn2AsI3", "space_group": "Pm", "property": "effective masses", "method": {"name": "r²SCAN+rVV10 without spin–orbit coupling or phonons, as the bare bands' conductivity masses, averaged over each edge's carriers at 300 K", "program": "The DFT code and BoltzTraP2 26.3.1", "known_error": "In our tests against HSE06 with spin–orbit coupling, r²SCAN's mean masses were 8% off for the electrons of 12 semiconductors and 13% off for the holes of nine, which were mostly too light."}, "notes": ["A carrier's mass is the harmonic mean over directions.", "The distance to the next band is the least at one k-point, among the states within 0.1 eV of the edge.", "Spin–orbit coupling on its heavy atoms can change the masses markedly.", "The remaining notes are on the crystal's structure and ground state.", "The gap in r²SCAN+rVV10 is typically 20 to 30% too narrow, by our tests."], "values": {"electron_mass_mₑ": 0.17, "electron_masses_by_direction_mₑ": {"along b": 0.16, "along c": 0.16, "along a": 0.22}, "electron_density_of_states_mass_mₑ": 0.17, "effective_density_of_conduction_states_at_300_K_per_cm3": 1.7e+18, "conduction_bottom_at": "Γ", "distance_to_the_next_conduction_band_eV": 0.69, "hole_mass_mₑ": 0.49, "hole_masses_by_direction_mₑ": {"along b": 0.19, "at 8° from [10−1]": 1.9, "at 3° from [101]": 2.2}, "hole_density_of_states_mass_mₑ": 0.88, "effective_density_of_valence_states_at_300_K_per_cm3": 2.1e+19, "valence_top_at": "Γ", "distance_to_the_next_valence_band_eV": 0.04}, "structure": {"cell": {"a": 7.02, "b": 4.234, "c": 7.631, "beta": 90.81}, "sites": [["Cd", "1a", 0, 0, 0], ["Zn", "1a", 0.4684, 0, 0.7325], ["Zn", "1b", 0.0285, 0.5, 0.583], ["As", "1a", 0.1323, 0, 0.6909], ["I", "1a", 0.6036, 0, 0.0533], ["I", "1b", 0.132, 0.5, 0.231], ["I", "1b", 0.6319, 0.5, 0.5566]], "relaxed_in": "r²SCAN+rVV10", "starting_structure": "a calculated one, made by putting other elements into a structure from the Materials Project or the Crystallography Open Database and relaxing it with the learned potential PET-OMat"}, "ground_state": {"method": "r²SCAN+rVV10", "program": "dft", "energy_above_hull_meV_per_atom": 13, "magnetic_order": "none"}, "run_times": {"this_property": ["r²SCAN+rVV10 single point with band energies (7 atoms, 48 k-points, bands at 72 k-points): 16 s on 4 vCPUs (AMD EPYC).", "r²SCAN+rVV10 single point with band energies, 5 runs (7 atoms, 48 k-points): from 8 s to 22 s (both of those: bands at 320 k-points) on 16 vCPUs, summing to 68 s.", "BoltzTraP2, band interpolation and Boltzmann transport (7 atoms, 4 bands, 646 irreducible k-points): 22 s on 4 vCPUs (AMD EPYC).", "Together these used 21 vCPU-minutes."]}}